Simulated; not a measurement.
{"formula": "NH6AsO4", "space_group": "I-42d", "property": "Raman spectrum", "method": {"name": "harmonic modes at Γ, from force constants, Born charges and Raman tensors by perturbation theory in r²SCAN, with Placzek's formula for a powder's areas at 532 nm and 300 K, off resonance", "program": "The DFT code, with our own scripts for the modes, their symmetries and their areas", "known_error": "In our tests on 40 insulators, half of 110 measured Raman lines were met within 1.4%, and nine in ten within 7%; none of those crystals had an imaginary mode at Γ."}, "notes": ["Strongest means of largest area. Widths aren't calculated, and a narrow line may stand taller.", "A mode whose frequency is imaginary or zero has no Raman strength.", "Only a few kinds of bond are examined in naming a mode's motion, so it may also stretch others.", "A negative frequency is an imaginary one.", "Stability away from Γ wasn't calculated.", "The remaining notes are on the crystal's structure and ground state.", "The gap in r²SCAN is typically 20 to 30% too narrow, by our tests."], "caution": "Some of these results are doubtful; see the notes after them.", "values": {"lines_allowed_by_symmetry": 43, "strongest_line_cm-1": null, "strongest_line_percent_of_area": null, "strongest_line_efficiency_1e-9_per_cm_per_sr": null, "total_efficiency_1e-9_per_cm_per_sr": null, "lines": [{"frequency_cm-1": -714, "symmetry": "E", "area_percent_of_strongest": null, "kinetic_energy_and_motion": "H 75%; stretches O–H antisymmetrically"}, {"frequency_cm-1": -713, "symmetry": "B2", "area_percent_of_strongest": null, "kinetic_energy_and_motion": "H 74%; stretches O–H antisymmetrically"}, {"frequency_cm-1": 53, "symmetry": "E", "area_percent_of_strongest": null, "kinetic_energy_and_motion": "O 83%; shifts HO₂ groups"}, {"frequency_cm-1": 85, "symmetry": "B1", "area_percent_of_strongest": null, "kinetic_energy_and_motion": "As 52%, O 45%"}, {"frequency_cm-1": 132, "symmetry": "E", "area_percent_of_strongest": null, "kinetic_energy_and_motion": "O 58%, N 19%, As 16%"}, {"frequency_cm-1": 171, "symmetry": "B1", "area_percent_of_strongest": null, "kinetic_energy_and_motion": "N 77%, H 20%; shifts NH₄ groups"}, {"frequency_cm-1": 176, "symmetry": "B2", "area_percent_of_strongest": null, "kinetic_energy_and_motion": "N 66%, H 18%, O 15%; shifts NH₄ groups"}, {"frequency_cm-1": 185, "symmetry": "E", "area_percent_of_strongest": null, "kinetic_energy_and_motion": "N 58%, H 24%; shifts NH₄ groups"}, {"frequency_cm-1": 195, "symmetry": "E", "area_percent_of_strongest": null, "kinetic_energy_and_motion": "O 42%, N 42%"}, {"frequency_cm-1": 233, "symmetry": "A1", "area_percent_of_strongest": null, "kinetic_energy_and_motion": "O 100%; turns HO₂ groups"}, {"frequency_cm-1": 302, "symmetry": "E", "area_percent_of_strongest": null, "kinetic_energy_and_motion": "O 40%, As 33%, H 15%"}, {"frequency_cm-1": 327, "symmetry": "B2", "area_percent_of_strongest": null, "kinetic_energy_and_motion": "O 96%; shifts HO₂ groups"}, {"frequency_cm-1": 339, "symmetry": "E", "area_percent_of_strongest": null, "kinetic_energy_and_motion": "H 58%, O 22%; turns NH₄ groups"}, {"frequency_cm-1": 348, "symmetry": "B1", "area_percent_of_strongest": null, "kinetic_energy_and_motion": "O 78%, As 21%"}, {"frequency_cm-1": 350, "symmetry": "E", "area_percent_of_strongest": null, "kinetic_energy_and_motion": "H 92%; turns NH₄ groups"}, {"frequency_cm-1": 394, "symmetry": "B2", "area_percent_of_strongest": null, "kinetic_energy_and_motion": "O 78%, As 16%"}, {"frequency_cm-1": 409, "symmetry": "E", "area_percent_of_strongest": null, "kinetic_energy_and_motion": "O 53%, H 32%"}, {"frequency_cm-1": 474, "symmetry": "A1", "area_percent_of_strongest": null, "kinetic_energy_and_motion": "H 89%; turns NH₄ groups"}, {"frequency_cm-1": 537, "symmetry": "A1", "area_percent_of_strongest": null, "kinetic_energy_and_motion": "O 87%"}, {"frequency_cm-1": 591, "symmetry": "B1", "area_percent_of_strongest": null, "kinetic_energy_and_motion": "O 85%"}, {"frequency_cm-1": 596, "symmetry": "E", "area_percent_of_strongest": null, "kinetic_energy_and_motion": "O 87%"}, {"frequency_cm-1": 865, "symmetry": "A1", "area_percent_of_strongest": null, "kinetic_energy_and_motion": "O 99%; stretches As–O"}, {"frequency_cm-1": 883, "symmetry": "B1", "area_percent_of_strongest": null, "kinetic_energy_and_motion": "O 87%; stretches As–O"}, {"frequency_cm-1": 887, "symmetry": "E", "area_percent_of_strongest": null, "kinetic_energy_and_motion": "O 81%, As 16%; stretches As–O"}, {"frequency_cm-1": 920, "symmetry": "E", "area_percent_of_strongest": null, "kinetic_energy_and_motion": "O 57%, As 23%, H 20%; stretches As–O"}, {"frequency_cm-1": 923, "symmetry": "B2", "area_percent_of_strongest": null, "kinetic_energy_and_motion": "O 52%, H 25%, As 23%; stretches As–O"}, {"frequency_cm-1": 1267, "symmetry": "B2", "area_percent_of_strongest": null, "kinetic_energy_and_motion": "H 94%; bends HO₂ groups"}, {"frequency_cm-1": 1270, "symmetry": "E", "area_percent_of_strongest": null, "kinetic_energy_and_motion": "H 96%; bends HO₂ groups"}, {"frequency_cm-1": 1383, "symmetry": "B1", "area_percent_of_strongest": null, "kinetic_energy_and_motion": "H 96%; bends HO₂ groups"}, {"frequency_cm-1": 1386, "symmetry": "A1", "area_percent_of_strongest": null, "kinetic_energy_and_motion": "H 97%; bends HO₂ groups"}, {"frequency_cm-1": 1388, "symmetry": "E", "area_percent_of_strongest": null, "kinetic_energy_and_motion": "H 94%; bends HO₂ groups"}, {"frequency_cm-1": 1415, "symmetry": "B2", "area_percent_of_strongest": null, "kinetic_energy_and_motion": "H 88%; bends NH₄ groups"}, {"frequency_cm-1": 1444, "symmetry": "B1", "area_percent_of_strongest": null, "kinetic_energy_and_motion": "H 88%; bends NH₄ groups"}, {"frequency_cm-1": 1498, "symmetry": "E", "area_percent_of_strongest": null, "kinetic_energy_and_motion": "H 87%; bends NH₄ groups"}, {"frequency_cm-1": 1527, "symmetry": "E", "area_percent_of_strongest": null, "kinetic_energy_and_motion": "H 88%; bends NH₄ groups"}, {"frequency_cm-1": 1692, "symmetry": "A1", "area_percent_of_strongest": null, "kinetic_energy_and_motion": "H 100%; bends NH₄ groups"}, {"frequency_cm-1": 1765, "symmetry": "B2", "area_percent_of_strongest": null, "kinetic_energy_and_motion": "H 100%; bends NH₄ groups"}, {"frequency_cm-1": 1790, "symmetry": "B1", "area_percent_of_strongest": null, "kinetic_energy_and_motion": "H 100%; bends NH₄ groups"}, {"frequency_cm-1": 3241, "symmetry": "A1", "area_percent_of_strongest": null, "kinetic_energy_and_motion": "H 100%; stretches N–H symmetrically"}, {"frequency_cm-1": 3271, "symmetry": "B1", "area_percent_of_strongest": null, "kinetic_energy_and_motion": "H 91%; stretches N–H antisymmetrically"}, {"frequency_cm-1": 3276, "symmetry": "B2", "area_percent_of_strongest": null, "kinetic_energy_and_motion": "H 91%; stretches N–H antisymmetrically"}, {"frequency_cm-1": 3282, "symmetry": "E", "area_percent_of_strongest": null, "kinetic_energy_and_motion": "H 91%; stretches N–H antisymmetrically"}, {"frequency_cm-1": 3286, "symmetry": "E", "area_percent_of_strongest": null, "kinetic_energy_and_motion": "H 91%; stretches N–H antisymmetrically"}], "optical_modes_by_where_symmetry_allows_them": {"Raman": "7A1 + 9B1", "Raman and infrared": "9B2 + 18E", "neither Raman nor infrared": "8A2"}, "mean_electronic_permittivity": 2.47}, "structure": {"cell": {"a": 7.583, "c": 7.798}, "sites": [["N", "4a", 0, 0, 0], ["H", "8d", 0.3451, 0.25, 0.125], ["H", "16e", 0.0194, 0.6104, 0.3245], ["As", "4b", 0, 0, 0.5], ["O", "16e", 0.0916, 0.6604, 0.8718]], "relaxed_in": "r²SCAN", "starting_structure": "a calculated one from the Materials Project"}, "ground_state": {"method": "r²SCAN", "program": "dft", "energy_above_hull_meV_per_atom": 34, "magnetic_order": "none"}, "notes_on_the_results": {"notes": ["By the unsettled areas, the line of largest area above 50 cm⁻¹, at 3241 cm⁻¹ and of symmetry A1, has an efficiency of 71.7 × 10⁻⁹ per cm and steradian, and 17% of the area of all the transverse lines above 50 cm⁻¹. Together, they have 417 × 10⁻⁹ per cm and steradian.", "The line at 865 cm⁻¹ is 94% as strong as the strongest, so a small error could make them change places.", "No strongest line or area counts as a value, since the structure is unstable as calculated.", "In the vibration at 3241 cm⁻¹, with the largest move of an atom taken as 0.1 Å, the first-order changes of length include +0.10 Å for N–H (1.03 Å long).", "For the three strongest lines by the unsettled areas, the sites with at least 15% of the kinetic energy are: H2 (100%) in the A1 line at 3241 cm⁻¹; O (99%) in the A1 line at 865 cm⁻¹; O (87%) in the A1 line at 537 cm⁻¹. An element's sites are numbered in the structure's order.", "An imaginary frequency means that in r²SCAN the crystal would distort along that vibration. Moving the atoms along the vibration at 714i cm⁻¹ would lower the space group to Cc or C2, or further, depending on how its components are combined.", "Polar modes are given at their transverse frequencies, with only the Raman area that is scattered within about 15 cm⁻¹ of those. Their longitudinal and oblique waves scatter at other frequencies, up to 3332 cm⁻¹, and are left out of the lines, the total and the shares.", "The remaining notes are on the crystal's structure and ground state.", "Learned potentials relaxed some other structures of this formula and put them higher, and DFT didn't calculate them, so one may still be lower."]}, "run_times": {"this_property": ["r²SCAN DFPT Γ-point phonons, permittivity and Born charges with their ground state (24 atoms, 45 k-points, further k-points of its own for the field's response): 32 s on 16 vCPUs (AMD EPYC).", "r²SCAN DFPT Raman tensors and χ⁽²⁾ with their ground state (24 atoms, 3×3×3 k-mesh, further k-points of its own for the field's response): 22 s on 16 vCPUs (AMD EPYC).", "Together these used 14 vCPU-minutes."]}}